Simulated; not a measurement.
{"formula": "La2Cu2Au3", "space_group": "Cmcm", "property": "orbital make-up of the electronic states", "method": {"name": "r²SCAN, with Löwdin's projections of the states", "program": "our DFT code", "known_error": "In our tests on 61 crystals, our DFT code and VASP agreed within 0.05 eV on a centre and 1 point on a share nine times in ten, but another choice of orbitals often changes a share by 10 to 60% of itself, and typically moves a centre by 0.1 eV, or by 0.3 for an early metal's d and 0.7 for a metal's p."}, "notes": ["Our DFT code projects the states on free atoms' orbitals, made orthogonal by Löwdin's method, and our own script averages over energy, so counts and shares are approximate.", "A shell's centre is the mean energy of the middle 80% of its filled states, over all its element's atoms, and its marks are the means around their 10% and 90% points. Its count includes its share of the bonds, so a formally empty shell has one too.", "Energies are from the Fermi level, and states are counted down to −12 eV, or −17 for La 5d. A shell may have gaps between its marks, so its centre is a mean and needn't be a level. Weight in a distant band can pull a mark far out, and the centre too.", "Densities of states are of both spins, and are converged to about 5%, except beside narrow peaks and in dips. Those at the Fermi level are averaged over about 0.1 eV, so beside a steep edge they take in its tail.", "The rest of the states lies in shells that aren't named, such as most elements' outer s, or in no orbital, as between the atoms. Most metals' empty p shells aren't projected on, so their neighbours' counts and shares take in part of that weight.", "The d shell of La is wide enough to take in part of the neighbours' states, so its weight in the filled states and at the Fermi level can be too high.", "The f shell of La is empty in the free atom, so its count is mixed in from other states, and its weight in the filled states and at the Fermi level depends much on the projection.", "These states are calculated without spin–orbit coupling, which would split Au 5d."], "values": {"filled_shells": {"La 5d": {"electrons_per_atom": 2.3, "centre_eV": -2.82, "lower_mark_eV": -5.9, "upper_mark_eV": -0.2}, "La 4f": {"electrons_per_atom": 0.2, "centre_eV": -2.45, "lower_mark_eV": -5.5, "upper_mark_eV": -0.2}, "Cu 3d": {"electrons_per_atom": 9.8, "centre_eV": -2.68, "lower_mark_eV": -4.1, "upper_mark_eV": -2.1}, "Au 5d": {"electrons_per_atom": 9.6, "centre_eV": -5.12, "lower_mark_eV": -6.0, "upper_mark_eV": -3.6}}, "states_at_the_fermi_level_per_eV_per_atom": 0.59, "mean_states_per_eV_per_atom_in_ranges_from_the_fermi_level": {"−1.5 to 0 eV": 0.41, "−0.3 to 0 eV": 0.53, "0 to 0.3 eV": 0.59, "0 to 1.5 eV": 0.79}, "shares_at_the_fermi_level_percent": {"La 5d": 51, "La 4f": 6, "Au 5d": 5, "Cu 3d": 4, "the rest": 35}, "states_at_the_fermi_level_per_eV_per_atom_of_its_element": {"La 5d": 1.05, "La 4f": 0.13, "Cu 3d": 0.077, "Au 5d": 0.064}}, "structure": {"cell": {"a": 4.199, "b": 19.538, "c": 7.434}, "sites": [["La", "4c", 0, 0.062, 0.25], ["La", "4c", 0, 0.8354, 0.25], ["Cu", "8f", 0, 0.3056, 0.5537], ["Au", "4c", 0, 0.2203, 0.25], ["Au", "8f", 0, 0.4336, 0.0601]], "relaxed_in": "r²SCAN", "starting_structure": "a calculated one from the Alexandria database"}, "ground_state": {"method": "r²SCAN", "program": "our DFT code", "energy_above_hull_meV_per_atom": 43, "magnetic_order": "none"}, "notes_on_the_results": {"notes": ["Within 1.5 eV of the Fermi level the density of states, per eV and atom and averaged over about 0.1 eV, is highest (1.13) at +1.25 eV. Within 1.5 eV of the Fermi level it is lowest (0.33) at −0.65 eV."]}, "run_times": {"this_property": ["Our DFT code, r²SCAN single point with density of states (14 atoms, 405 k-points, 2,304-point k-mesh for the density of states): 88 s on 16 vCPUs (AMD EPYC)."]}}